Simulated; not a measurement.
{"material": "amorphous SiO₂/largely crystalline HfO₂ with an oxide layer of 75% Lu and 25% Ba", "family": "dipole layers between amorphous silica and largely crystalline hafnia", "design": {"dopant": "Lu", "codopant": "Ba", "share": 25}, "added_cations_1e14_per_cm2": {"Ba": 1.81, "Lu": 5.44}, "method": "Learned potentials made this structure. NEP89 quenched the two films, and PET-MAD relaxed them, and then, with every mass set to 25 u, melted the middle of the stack at 5000 K, held it at 3200 K for 4.5 ps, cooled it to 1400 K in 9 ps and then to 100 K, and relaxed it. r²SCAN at 500 eV (PAW, Γ point, dipole correction) then relaxed it for up to 12 steps, towards 0.12 eV/Å. Atoms tagged 0 stayed where the potentials put them, and those tagged 2 moved as one body. The undoped stacks' and crystalline oxides' values were calculated beforehand in the DFT code, with the same PAW files. A threshold shift is the vacuum step of a blank, which is the same stack with a layer of HfO₂, less this stack's.", "check_against_measurements": "This method missed its check: for six elements, differences between mean shifts were 0.32 V off, where 0.25 was allowed and predicting no change gives 0.44. That supports a large change's direction, and not its size. The other quantities are unchecked. No measured shift was compared for Ba. No measured shift was compared for Lu.", "limits": "There is no silicon channel, gate metal or fixed charge, and the layer was put at the interface by hand. The potentials have no explicit long-range electrostatics. PET-MAD's energies favour large dipoles more than r²SCAN's do, so it probably exaggerates differences between layers. The slab's free faces can set its gap. The melt's height is fixed by an assumed volume for each oxide, which the added thickness mostly repeats.", "note": "This is one small glass. Its step scatters from glass to glass by 0.6 to 1.2 V, depending on the layer, so only the mean of many is a prediction. A state's shares are as the DFT code divides it among the atoms, and another division would give other shares.", "zero_of_the_shifts": "The blank only adds HfO₂ to HfO₂, which should shift nothing, yet its vacuum step lies 0.26 ± 0.05 V from that of the stack with no layer, for an unknown cause. So the zero of these shifts is unsure by about that much, and those from the blank were mostly more negative than the measured ones.", "threshold_shift_of_all_cells_V": {"mean": -0.548, "standard_error": 0.073, "cells": 128, "mean_from_the_stack_with_no_layer": -0.284}, "r2SCAN": {"vacuum_step_hafnia_less_silica_eV": -1.131, "slab_gap_eV": 4.0, "highest_filled_state_shares": {"O": 0.78, "Si": 0.01, "Hf": 0.01, "Lu": 0.2, "Ba": 0.0}, "lowest_empty_state_shares": {"O": 0.39, "Si": 0.0, "Hf": 0.61, "Lu": 0.0, "Ba": 0.0}, "threshold_shift_V": -0.509, "largest_force_left_eV_per_angstrom": 0.093, "dopants": {"Ba": {"effective_coordination_number": 7.33, "oxygen_bond_angstrom": 2.828, "share_of_its_oxygens_on_Si": 0.56, "share_of_its_oxygens_on_Hf": 0.5}, "Lu": {"effective_coordination_number": 4.69, "oxygen_bond_angstrom": 2.175, "share_of_its_oxygens_on_Si": 0.36, "share_of_its_oxygens_on_Hf": 0.64}}, "Si_O_Si_bridges": 43, "oxygens_on_one_Si": 10, "O_O_bonds": 0}, "HSE06_on_that_structure": {"vacuum_step_hafnia_less_silica_eV": -1.235, "slab_gap_eV": 5.128}, "structure_from_the_learned_potentials": {"cell_angstrom": [10.5, 10.5, 29.0], "elements": "O O Si O Si O Si O O O O Si O Si O O Si O O O O O O Si O O O O Si O O O Si Si Si O O Si O O Si O Si O O Si Si O O Si O Si Si O Si Si O O O O O O O O O O O Si O O Si Si O O Hf Hf O O O Hf Hf O O O O Hf Hf O Hf O Hf Hf O O O O O O O Hf Hf O O O O O O O O O Hf Hf O O O Hf Hf O O Hf O Hf O O O O Hf O Hf Hf O Hf Hf O O O O O Hf O Hf O O O Lu Ba O O O Lu O Ba O O O Lu O O O Lu Lu Lu O", "tags": "0000110011101101010100000011000010000101101100111010111101000110010010101112212211121221222121112122111121111221121212222122211122211222121212211111111111111111111", "positions_angstrom": [[2.664, 7.051, 7.469], [5.564, 3.476, 7.94], [6.219, 0.589, 6.97], [2.446, 10.055, 8.88], [1.781, 8.928, 16.091], [7.065, 9.711, 9.896], [6.163, 3.412, 6.44], [1.375, 8.033, 5.436], [7.542, 7.092, 10.345], [6.907, 3.357, 11.67], [10.467, 7.549, 11.81], [8.824, 4.387, 7.258], [3.902, 6.497, 12.241], [5.459, 2.56, 11.331], [7.292, 1.156, 8.082], [0.886, 5.274, 11.081], [5.41, 6.345, 5.946], [4.165, 7.261, 9.758], [6.736, 7.254, 5.637], [0.062, 9.674, 10.235], [0.376, 8.959, 7.688], [8.032, 5.595, 7.938], [9.531, 3.603, 8.498], [0.558, 3.048, 8.52], [3.46, 4.846, 8.519], [6.916, 9.828, 6.236], [4.909, 2.018, 12.716], [5.789, 1.374, 10.27], [0.179, 8.973, 6.089], [4.008, 6.889, 5.252], [3.392, 2.081, 8.541], [5.607, 4.732, 5.623], [0.624, 3.64, 11.448], [7.649, 8.38, 6.428], [3.836, 6.4, 8.396], [9.908, 4.815, 6.117], [5.872, 1.86, 5.973], [10.102, 9.146, 11.728], [5.21, 6.528, 7.545], [1.556, 7.658, 9.775], [8.251, 2.39, 11.952], [7.77, 8.082, 8.038], [4.199, 7.788, 11.336], [9.824, 6.614, 9.347], [9.162, 8.438, 5.79], [3.307, 0.58, 7.918], [8.286, 6.838, 8.917], [0.352, 9.944, 12.903], [9.573, 3.352, 11.894], [0.934, 4.253, 6.012], [2.704, 8.505, 14.774], [4.21, 3.451, 8.804], [7.183, 0.809, 9.684], [8.446, 9.07, 11.967], [1.139, 9.113, 9.115], [7.2, 8.563, 11.002], [0.987, 2.714, 5.39], [4.535, 3.555, 10.424], [1.383, 4.032, 7.541], [1.86, 5.415, 5.379], [4.829, 0.07, 7.666], [0.993, 2.897, 10.044], [8.367, 1.427, 10.611], [2.594, 0.757, 6.463], [7.766, 3.491, 6.458], [7.925, 1.581, 13.315], [0.278, 0.039, 5.583], [2.464, 6.873, 5.849], [5.809, 8.224, 11.771], [0.528, 1.597, 7.772], [0.444, 6.719, 10.506], [1.073, 1.298, 6.242], [7.633, 6.608, 19.352], [6.645, 5.095, 17.412], [9.503, 5.379, 19.444], [2.526, 8.765, 23.327], [1.056, 8.768, 21.933], [4.821, 1.248, 17.698], [9.026, 8.776, 21.726], [2.528, 1.763, 23.326], [6.608, 0.024, 17.636], [8.416, 7.184, 15.287], [2.989, 9.22, 17.217], [1.38, 0.016, 23.748], [2.635, 3.415, 19.84], [2.527, 5.261, 23.324], [10.444, 3.514, 22.211], [10.13, 0.123, 20.033], [7.781, 5.267, 23.311], [3.825, 7.014, 23.697], [5.19, 7.016, 22.221], [9.007, 1.775, 19.61], [3.824, 0.014, 23.702], [10.213, 7.096, 20.125], [8.111, 8.944, 17.571], [4.155, 4.765, 14.374], [9.027, 1.766, 21.729], [1.347, 0.001, 15.75], [1.059, 5.264, 21.928], [5.188, 0.015, 22.224], [2.801, 5.519, 19.707], [4.678, 10.465, 20.086], [2.293, 1.213, 18.628], [9.217, 6.023, 17.554], [3.773, 8.769, 21.741], [9.142, 4.307, 15.585], [7.562, 0.386, 19.368], [4.234, 5.22, 18.383], [2.47, 2.975, 16.711], [6.302, 8.767, 21.928], [5.191, 3.515, 22.221], [7.96, 3.449, 16.845], [10.302, 3.464, 20.132], [6.304, 1.764, 21.934], [5.304, 3.409, 20.107], [10.446, 7.016, 22.21], [4.101, 8.57, 19.444], [9.077, 7.019, 23.679], [6.634, 0.014, 23.746], [7.779, 8.767, 23.313], [9.03, 5.268, 21.726], [6.156, 5.161, 19.383], [1.38, 3.516, 23.748], [9.076, 0.018, 23.689], [3.776, 1.762, 21.74], [2.51, 7.461, 19.472], [2.973, 1.054, 16.649], [7.912, 3.766, 19.09], [7.782, 1.764, 23.317], [10.442, 0.018, 22.214], [3.824, 3.511, 23.697], [1.246, 3.062, 18.374], [3.986, 1.846, 19.615], [6.304, 5.267, 21.927], [6.635, 3.519, 23.742], [1.383, 7.013, 23.742], [5.069, 6.912, 20.131], [9.075, 3.517, 23.682], [7.391, 7.094, 17.044], [3.776, 5.262, 21.74], [10.088, 6.138, 15.677], [1.058, 1.767, 21.932], [6.636, 7.018, 23.74], [6.346, 10.024, 15.56], [4.75, 4.729, 16.298], [9.121, 10.012, 15.082], [7.69, 1.438, 16.697], [9.898, 2.378, 17.859], [6.261, 3.336, 15.606], [2.519, 5.163, 13.24], [1.086, 5.1, 18.606], [6.237, 5.677, 13.271], [3.923, 0.528, 14.921], [5.669, 6.834, 15.816], [0.517, 7.998, 16.337], [2.492, 10.123, 13.368], [5.481, 8.683, 17.886], [1.034, 5.817, 14.475], [3.346, 9.081, 11.804], [6.008, 1.515, 14.497], [8.998, 8.832, 19.577], [4.694, 8.713, 15.792], [1.691, 3.321, 12.562]]}, "structure_after_r2SCAN": {"cell_angstrom": [10.5, 10.5, 29.0], "elements": "O O Si O Si O Si O O O O Si O Si O O Si O O O O O O Si O O O O Si O O O Si Si Si O O Si O O Si O Si O O Si Si O O Si O Si Si O Si Si O O O O O O O O O O O Si O O Si Si O O Hf Hf O O O Hf Hf O O O O Hf Hf O Hf O Hf Hf O O O O O O O Hf Hf O O O O O O O O O Hf Hf O O O Hf Hf O O Hf O Hf O O O O Hf O Hf Hf O Hf Hf O O O O O Hf O Hf O O O Lu Ba O O O Lu O Ba O O O Lu O O O Lu Lu Lu O", "tags": "0000110011101101010100000011000010000101101100111010111101000110010010101112212211121221222121112122111121111221121212222122211122211222121212211111111111111111111", "positions_angstrom": [[2.664, 7.051, 7.469], [5.564, 3.476, 7.94], [6.219, 0.589, 6.97], [2.446, 10.055, 8.88], [1.782, 9.095, 15.838], [7.058, 9.723, 9.847], [6.163, 3.412, 6.44], [1.375, 8.033, 5.436], [7.54, 7.104, 10.341], [6.883, 3.377, 11.591], [10.44, 7.56, 11.787], [8.824, 4.387, 7.258], [3.876, 6.629, 12.179], [5.445, 2.57, 11.27], [7.292, 1.156, 8.082], [0.904, 5.279, 11.065], [5.41, 6.345, 5.946], [4.183, 7.307, 9.709], [6.736, 7.254, 5.637], [0.033, 9.665, 10.172], [0.376, 8.959, 7.688], [8.032, 5.595, 7.938], [9.531, 3.603, 8.498], [0.558, 3.048, 8.52], [3.46, 4.846, 8.519], [6.916, 9.828, 6.236], [4.864, 1.956, 12.6], [5.782, 1.403, 10.198], [0.179, 8.973, 6.089], [4.008, 6.889, 5.252], [3.392, 2.081, 8.541], [5.607, 4.732, 5.623], [0.607, 3.646, 11.421], [7.649, 8.38, 6.428], [3.836, 6.4, 8.396], [9.908, 4.815, 6.117], [5.872, 1.86, 5.973], [10.091, 9.164, 11.671], [5.21, 6.528, 7.545], [1.561, 7.658, 9.768], [8.242, 2.442, 11.87], [7.77, 8.082, 8.038], [4.195, 7.886, 11.261], [9.825, 6.604, 9.34], [9.162, 8.438, 5.79], [3.307, 0.58, 7.918], [8.288, 6.839, 8.913], [0.358, 10.017, 12.781], [9.536, 3.427, 11.798], [0.934, 4.253, 6.012], [2.679, 8.682, 14.513], [4.21, 3.451, 8.804], [7.181, 0.818, 9.664], [8.444, 9.111, 11.912], [1.147, 9.108, 9.1], [7.199, 8.595, 10.965], [0.987, 2.714, 5.39], [4.512, 3.586, 10.413], [1.383, 4.032, 7.541], [1.86, 5.415, 5.379], [4.829, 0.07, 7.666], [1.011, 2.895, 10.035], [8.37, 1.444, 10.567], [2.594, 0.757, 6.463], [7.766, 3.491, 6.458], [7.943, 1.647, 13.235], [0.278, 0.039, 5.583], [2.464, 6.873, 5.849], [5.803, 8.293, 11.724], [0.528, 1.597, 7.772], [0.445, 6.725, 10.495], [1.073, 1.298, 6.242], [7.698, 6.798, 18.949], [6.652, 5.309, 17.054], [9.524, 5.572, 19.051], [2.591, 8.992, 22.891], [1.12, 8.995, 21.498], [4.837, 1.456, 17.31], [9.091, 9.003, 21.29], [2.593, 1.99, 22.89], [6.603, 0.192, 17.384], [8.423, 7.4, 14.932], [3.006, 9.362, 16.962], [1.445, 0.243, 23.312], [2.655, 3.632, 19.454], [2.592, 5.488, 22.888], [10.508, 3.741, 21.775], [10.218, 0.382, 19.585], [7.845, 5.494, 22.875], [3.89, 7.241, 23.261], [5.255, 7.243, 21.785], [9.016, 1.995, 19.18], [3.889, 0.241, 23.266], [10.279, 7.291, 19.695], [8.133, 9.133, 17.228], [4.273, 4.701, 14.028], [9.092, 1.993, 21.293], [1.365, 0.181, 15.513], [1.124, 5.491, 21.492], [5.253, 0.242, 21.788], [2.765, 5.722, 19.328], [4.765, 10.684, 19.631], [2.299, 1.426, 18.269], [9.199, 6.093, 17.136], [3.837, 8.996, 21.305], [9.081, 4.536, 15.074], [7.624, 0.545, 19.07], [4.234, 5.467, 18.042], [2.576, 3.196, 16.361], [6.367, 8.994, 21.492], [5.256, 3.742, 21.785], [8.02, 3.705, 16.484], [10.363, 3.655, 19.705], [6.369, 1.991, 21.498], [5.339, 3.618, 19.676], [10.51, 7.243, 21.774], [4.098, 8.786, 19.04], [9.142, 7.246, 23.243], [6.699, 0.24, 23.31], [7.844, 8.994, 22.877], [9.095, 5.494, 21.29], [6.172, 5.406, 19.01], [1.445, 3.743, 23.312], [9.14, 0.245, 23.253], [3.841, 1.989, 21.304], [2.528, 7.661, 19.184], [2.983, 1.248, 16.328], [7.948, 3.971, 18.742], [7.847, 1.991, 22.881], [10.507, 0.245, 21.778], [3.889, 3.738, 23.261], [1.274, 3.28, 17.979], [4.016, 2.078, 19.214], [6.369, 5.494, 21.491], [6.7, 3.746, 23.306], [1.447, 7.24, 23.306], [5.158, 7.183, 19.713], [9.14, 3.744, 23.246], [7.378, 7.302, 16.661], [3.841, 5.488, 21.305], [10.098, 6.307, 15.333], [1.123, 1.994, 21.496], [6.701, 7.244, 23.305], [6.396, 10.172, 15.312], [4.742, 4.854, 15.979], [9.157, 10.24, 14.889], [7.657, 1.659, 16.493], [9.917, 2.652, 17.413], [6.331, 3.54, 15.313], [2.563, 5.179, 13.067], [1.103, 5.31, 18.172], [6.379, 5.768, 13.089], [3.965, 0.594, 14.684], [5.662, 6.986, 15.44], [0.493, 8.195, 16.089], [2.514, 10.35, 13.13], [5.523, 8.828, 17.509], [1.234, 5.906, 14.432], [3.368, 9.218, 11.623], [6.022, 1.638, 14.375], [9.132, 9.062, 19.145], [4.7, 8.885, 15.449], [1.634, 3.28, 12.556]]}, "run_times": ["melt and quench of 2 cells with the learned potential PET-MAD, 64 runs (163 atoms): 1,997 to 6,034 s each on 4 vCPUs (AMD EPYC, Intel Xeon).", "r²SCAN relaxation, 128 runs (163 atoms): 150 to 2,032 s each on 16 vCPUs (AMD EPYC, Intel Xeon).", "HSE06 single point, 4 runs (163 atoms): 460 to 1,134 s each on 16 vCPUs (AMD EPYC, Intel Xeon)."]}